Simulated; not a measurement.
{"formula": "InGa7N8", "space_group": "Cm", "property": "surface energy and band edges", "of": {"face": "(0 2 1)", "terminations": ["Ga4N3, with N at 0.12 Å beneath it as cut", "InGa3N4, with N at 0.82 Å beneath it as cut"]}, "method": {"name": "r²SCAN on a slab, with HSE06 for the band edges that are marked so", "program": "dft", "known_error": "In our tests on ten faces, ionisation energies were on average 0.4 eV off in HSE06 and 0.8 in r²SCAN, and up to 1.1 and 1.7 too low (MgO), and seven faces' affinities 0.3 and 0.4 eV off on average, and up to 0.9 and 1.2; the surface energy is untested."}, "notes": ["The band edges are the crystal's own, and leave out the face's states in the gap, which either side may hold.", "The cut breaks 10.3 Ga–N (1.93 to 1.98 Å) and 1.5 In–N (2.10 Å) bonds per nm², for the two new faces together.", "The slab's two sides differ, so its energy and stress are their means, and any pair of numbers is in the order of the terminations.", "The slab is bare and stoichiometric. A learned potential (PET-OMat) chose its cut and starting positions, from which r²SCAN relaxed it, with its middle held. A reconstruction may have been missed.", "The remaining notes are on the crystal's structure and ground state.", "The gap in r²SCAN is typically 20 to 30% too narrow, by our tests."], "caution": "Some of these results are doubtful; see the notes after them.", "structure": {"cell": {"a": 10.509, "b": 6.455, "c": 7.669, "beta": 133.15}, "sites": [["In", "2a", 0, 0, 0], ["Ga", "2a", 0.0865, 0, 0.6668], ["Ga", "2a", 0.501, 0, 0.0054], ["Ga", "2a", 0.578, 0, 0.6665], ["Ga", "4b", 0.2498, 0.2524, 0.5026], ["Ga", "4b", 0.3363, 0.2496, 0.1729], ["N", "2a", 0.2018, 0, 0.0009], ["N", "2a", 0.2747, 0, 0.6686], ["N", "2a", 0.69, 0, 0.0039], ["N", "2a", 0.7544, 0, 0.6489], ["N", "4b", 0.0246, 0.2636, 0.1807], ["N", "4b", 0.4376, 0.2522, 0.5038]], "relaxed_in": "r²SCAN", "starting_structure": "an ordered model of a disordered alloy, made by putting other elements into a structure from the Materials Project or the Crystallography Open Database and relaxing it with the learned potential PET-OMat", "slab": {"atoms": 96, "thickness_A": 16.8, "surface_cell": {"a": 6.46, "b": 10.51, "gamma": 90.1}}}, "values": {"mean_surface_energy_J_per_m2": 1.72, "ionisation_energy_eV": [6.0, 5.53], "electron_affinity_eV": [4.13, 3.65], "ionisation_energy_hse06_eV": [6.42, 5.91], "electron_affinity_hse06_eV": [3.73, 3.21], "filled_surface_states_above_valence_top_eV": 0.23, "empty_surface_states_below_conduction_bottom_eV": 0.21, "mean_tensile_surface_stress_averaged_over_directions_N_per_m": -1.1, "outer_atoms_move_out_from_slab_middle_A": [{"N": {"least": -0.12, "greatest": 0.05}, "Ga": -0.32}, {"Ga": -0.29, "N": {"least": -0.13, "greatest": 0.04}, "In": 0.03}]}, "ground_state": {"method": "r²SCAN", "program": "dft", "energy_above_hull_meV_per_atom": 30, "magnetic_order": "none"}, "notes_on_the_results": {"notes": ["The surface stress isn't converged with thickness: a thinner slab gives -0.8 N/m."]}, "run_times": {"this_property": ["The learned potential PET-OMat, first guess at the structure, which DFT may not use (16 atoms): 10 s on 4 vCPUs (AMD EPYC).", "The learned potential PET-OMat, screening and relaxations of candidate slabs, 4 runs (at most 128 atoms): from 66 s (1 face) to 8.4 min (14 faces) on 16 vCPUs, summing to 14 min.", "r²SCAN single point, 19 runs: from 14 s (64 atoms, 4 k-points, cell with vacuum) to 4.4 min (80 atoms, 81 k-points, cell with vacuum) on 16 vCPUs (AMD EPYC), summing to 21 min.", "r²SCAN single point, 8 runs: from 7 s (32 atoms, 4 k-points, cell with vacuum) to 19 s (32 atoms, 16 k-points, cell with vacuum) on 4 vCPUs (AMD EPYC), summing to 93 s.", "r²SCAN relaxation in a fixed cell, 9 runs (cell with vacuum): from 13 s (32 atoms, 9 k-points, 4 steps) to 3.4 min (80 atoms, 36 k-points, 5 steps) on 16 vCPUs (AMD EPYC), summing to 7.5 min.", "r²SCAN single point with band energies, 3 runs (cell with vacuum): from 23 s (48 atoms, 16 k-points, bands at 13 k-points) to 1.7 min (96 atoms, 8 k-points, bands at 17 k-points) on 16 vCPUs (AMD EPYC), summing to 2.6 min.", "r²SCAN single point with band energies, 2 runs (16 atoms, bands at 1 k-point): 5 s (32 k-points) and 6 s (45 k-points) on 4 vCPUs (AMD EPYC).", "HSE06 single point (16 atoms, 45 k-points): 17 s on 16 vCPUs (AMD EPYC).", "HSE06 single point, 4 runs (cell with vacuum): from 1.8 min (32 atoms, 4 k-points) to 60 min (48 atoms, 16 k-points) on 16 vCPUs (AMD EPYC), summing to 85 min.", "Together these used 35 vCPU-hours.", "These runs were for 6 cuts of its faces together."]}}